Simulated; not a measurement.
{"formula": "NiGaS2", "space_group": "R3m", "property": "electric field gradients and quadrupole couplings", "method": {"name": "r²SCAN", "program": "our DFT code", "known_error": "In our tests on 74 crystals, 83 quadrupole couplings of various elements lay typically 10% from the measured ones, and within 25% four times in five, though small ones can be far off."}, "notes": ["The gradients are for atoms at rest. Vzz is the tensor's principal value of largest size. A coupling is the size of eQVzz/h, for the isotope's tabulated quadrupole moment Q (Stone, IAEA, INDC(NDS)-0833, 2021). A site's number counts its element's sites in the structure's order.", "The gradient at Ni is less sure than the known error says. In our repeats of gradients over 0.3 × 10²¹ V/m² that passed our other checks, our DFT code's and VASP's sizes differed by over a quarter at 17 of 48 sites of Ni and 12 of 44 of Ir, against 4% of all others."], "caution": "Some of these results are doubtful; see the notes after them.", "structure": {"cell": {"a": 3.636, "c": 18.451}, "sites": [["Ni", "3a", 0, 0, 0], ["Ga", "3a", 0, 0, 0.4857], ["S", "3a", 0, 0, 0.3645], ["S", "3a", 0, 0, 0.8768]], "relaxed_in": "r²SCAN", "starting_structure": "a calculated one from the Alexandria database"}, "values": {"sites": {"Ni": {"Vzz_1e21_V_per_m2": -3.16, "asymmetry": 0.0, "isotope": "61Ni", "quadrupole_coupling_size_MHz": 12.4, "highest_NQR_line_MHz": 6.2}, "Ga": {"Vzz_1e21_V_per_m2": -6.09, "asymmetry": 0.0, "Vzz_axis": "along c (towards a neighbouring S)", "isotope": "69Ga", "quadrupole_coupling_size_MHz": 25.2, "highest_NQR_line_MHz": 12.6}, "S1": {"Vzz_1e21_V_per_m2": 7.02, "asymmetry": 0.0, "isotope": "33S", "quadrupole_coupling_size_MHz": 11.8, "highest_NQR_line_MHz": 5.89}, "S2": {"Vzz_1e21_V_per_m2": -3.17, "asymmetry": 0.0, "isotope": "33S", "quadrupole_coupling_size_MHz": 5.32, "highest_NQR_line_MHz": 2.66}}}, "ground_state": {"method": "r²SCAN", "program": "our DFT code", "energy_above_hull_meV_per_atom": 96, "magnetic_order": "none"}, "notes_on_the_results": {"notes": ["By Löwdin's projections, Ga's p orbital along the axis of Vzz holds 0.59 electrons, and the two across it 0.54 each on average. These counts move charge from anions to cations, so they compare only between sites with like neighbours, and to about 0.03 electron. In our tests an imbalance of under 0.2 electron followed the gradient poorly.", "At Ni, S1 and S2, a coarser mesh of k-points may change the gradient by up to a quarter, or by 0.04 × 10²¹ V/m² where it is small."]}, "run_times": {"this_property": ["Our DFT code, r²SCAN single point with electric field gradients (4 atoms, 16,384 k-points): 31 s on 16 vCPUs (AMD EPYC).", "Our DFT code, r²SCAN single point with electric field gradients (4 atoms, 6,250 k-points): 52 s on 4 vCPUs (Intel Xeon).", "Our DFT code, r²SCAN single point (4 atoms, 2,916 k-points): 30 s on 4 vCPUs (Intel Xeon).", "Together these used 14 vCPU-minutes."]}}